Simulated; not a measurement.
{"formula": "Cs2Th(NO3)6", "space_group": "P2_1/c", "property": "refractive index and optical absorption", "method": {"name": "r²SCAN by independent particles, moved to HSE06's gap, without excitons, local fields, phonons or spin–orbit coupling", "program": "dft", "known_error": "In our tests on 54 crystals with direct gaps over 1.2 eV, it missed the refractive index measured below the gap by 3% on average, while Abbe numbers were about a quarter too high, and absorption near the edge was often only half the measured."}, "notes": ["The nitrate ion also absorbs light near 4.1 eV, by an excitation within the ion, which a band gap leaves out (in water at 303 nm: Holliman et al., 2017, Sci. Rep. 7, 11105).", "Coordinates of k are in the reciprocal axes of the conventional cell.", "The remaining notes are on the crystal's structure and ground state.", "The gap in r²SCAN is typically 20 to 30% too narrow, by our tests."], "values": {"refractive_index_at_long_wavelengths": 1.64, "electronic_permittivity": 2.7, "refractive_index_at_589_nm": 1.66, "refractive_index_at_589_nm_by_polarisation": {"at 47° from a": 1.65, "at 17° from c": 1.65, "along b": 1.7}, "birefringence_at_long_wavelengths": 0.046, "birefringence_at_589_nm": 0.049, "abbe_number": 42, "onset_of_direct_absorption_at_1_per_μm_eV": 5.87, "onset_above_band_gap_eV": 0.06, "onset_of_direct_absorption_at_10_per_μm_eV": 6.04, "direct_absorption_at_589_nm_per_μm": 0, "efficiency_of_an_ideal_solar_cell_0.5_μm_thick_by_direct_absorption_percent": 0.0}, "measured": ["Measured on Cs2Th(NO3)6 (phase not stated): refractive index 1.586 (at 589 nm, middle principal value).", "Measured on Cs2Th(NO3)6 (phase not stated): refractive index 1.579 (at 589 nm, least principal value)."], "structure": {"cell": {"a": 8.278, "b": 7.236, "c": 15.675, "beta": 120.63}, "sites": [["Cs", "4e", 0.355, 0.2387, 0.3383], ["Th", "2a", 0, 0, 0], ["N", "4e", 0.115, 0.7387, 0.8913], ["N", "4e", 0.2051, 0.7467, 0.1758], ["N", "4e", 0.3353, 0.2444, 0.062], ["O", "4e", 0.0205, 0.6136, 0.3519], ["O", "4e", 0.0309, 0.7303, 0.1147], ["O", "4e", 0.1402, 0.6247, 0.8429], ["O", "4e", 0.1771, 0.7211, 0.9836], ["O", "4e", 0.2263, 0.2309, 0.5956], ["O", "4e", 0.282, 0.6078, 0.6654], ["O", "4e", 0.2955, 0.633, 0.2392], ["O", "4e", 0.3107, 0.0934, 0.0141], ["O", "4e", 0.4536, 0.1449, 0.5725]], "relaxed_in": "r²SCAN", "starting_structure": "a measured one from the Crystallography Open Database"}, "ground_state": {"method": "r²SCAN", "program": "dft", "energy_above_hull_meV_per_atom": 0, "magnetic_order": "none"}, "notes_on_the_results": {"notes": ["Every transition is moved up by 1.51 eV, which makes the least direct gap 5.82 eV, as in HSE06. That is also its band gap, to within 0.02 eV.", "The transition across r²SCAN's least direct gap, at the zone-boundary point k = (0.5, 0, 0), is forbidden or nearly so: its Kane energy 2|p|²/m is under 0.01 eV. The first transition at that point whose mean Kane energy is 1 eV or more lies 1.00 eV higher.", "The polarisations' onsets lie close together: their spread, from where one reaches 1 per μm to where all do, is 0.04 eV.", "Up to 13 eV, the mean ε₂, smoothed by 0.1 eV, has peaks of 1.1 at 6.2 eV, 7.2 at 7.0 eV, 2.9 at 10.2 eV and 2.0 at 11.9 eV.", "The onsets share the error of HSE06's gap. In our tests on crystals other than halides to which it gave 4 to 6 eV, HSE06 missed 14 measured band gaps by 0.4 eV on average, nearly always too narrow, and 28 edges of absorption by as much, either way."]}, "run_times": {"this_property": ["HSE06 single point with band energies (54 atoms, 8 k-points, bands at 4 k-points): 38 s on 32 vCPUs (AMD EPYC).", "r²SCAN single point with independent-particle optics (54 atoms, 24 k-points, 360 bands, k·p interpolation between the k-points): 70 s on 16 vCPUs (AMD EPYC).", "r²SCAN single point with independent-particle optics (54 atoms, 24 k-points, 1 k-point for the optics, 119 empty bands): 42 s on 16 vCPUs (AMD EPYC).", "Together these used 50 vCPU-minutes."]}}